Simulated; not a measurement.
{"formula": "Cu2BeSiSe4", "space_group": "I-42m", "property": "point defect", "of": {"defect": "Si vacancy"}, "method": {"name": "r²SCAN supercell at one k-point, searched from several starting structures in PBEsol, corrected for its size, and set against HSE06's band edges", "program": "VASP 6.6.1, with our DFT code for the band edges and the permittivity, and pydefect 0.10.1 for the correction"}, "notes": ["Charges from +2 to −4 were calculated, in a supercell of 48 atoms whose images lie 10.1 Å apart. There, at one mean-value k-point, away from Γ, VASP relaxed 35 defect structures with PBEsol, and then, with r²SCAN, the best at each charge that the defect held. A relaxation stops, often at its first step in the second functional, once it is predicted to gain under 4 meV more in the first or 8 meV in the second, and that gain is counted. One that runs out of steps may have up to 50 meV left. The size correction (after Kumagai and Oba) uses a static permittivity of 9.5 to 10.0 by axis.", "The remaining notes are on the crystal's structure and ground state.", "Another structure of this formula, one from our own calculations in space group I-4, lies 34 meV per atom below the crystal.", "r²SCAN puts Cu's and Ag's filled d levels too high, so such a compound's gap is typically 0.6 to 1.1 eV too narrow, and can close."], "caution": "Some of these results are doubtful; see the notes after them.", "values": {"host_band_gap_eV": 1.7, "stable_charges": [2, 1, 0, -1, -2, -4], "further_charges_may_be_stable": true, "transition_levels": [{"charges": "+2/+1", "above_valence_band_eV": 0.05, "below_conduction_band_eV": 1.65}, {"charges": "+1/0", "above_valence_band_eV": 0.08, "below_conduction_band_eV": 1.62}, {"charges": "0/-1", "above_valence_band_eV": null, "below_conduction_band_eV": null}, {"charges": "-1/-2", "above_valence_band_eV": null, "below_conduction_band_eV": null}, {"charges": "-2/-4", "above_valence_band_eV": 1.37, "below_conduction_band_eV": 0.34}], "formation_energy_with_fermi_level_at_valence_band_top_eV": {"+2": 3.19, "+1": 3.25, "0": 3.32, "-1": null, "-2": 4.38, "-4": 7.11}, "formation_energy_with_fermi_level_in_mid_gap_eV": null, "growth_for_these_energies": {"favours_the_defect": "most", "chemical_potentials_from_elements_at_0_K_eV": {"Si": -0.33}, "in_equilibrium_with": ["the phases into which the crystal would decompose, in its place", "solid Cu₄Si from our own calculations", "solid Cu₃SiSe₄ from OQMD", "solid SiSe₂ (structure by analogy)"]}, "unpaired_electrons": {"+2": 0, "+1": 1, "0": null, "-1": 3, "-2": 2, "-4": 0}}, "structure": {"cell": {"a": 5.312, "c": 11.176}, "sites": [["Cu", "4d", 0, 0.5, 0.25], ["Be", "2a", 0, 0, 0], ["Si", "2b", 0, 0, 0.5], ["Se", "8i", 0.247, 0.247, 0.1187]], "relaxed_in": "r²SCAN", "starting_structure": "a calculated one, made by putting other elements into a structure from the Materials Project or the Crystallography Open Database and relaxing it with the learned potential PET-OMat"}, "ground_state": {"method": "r²SCAN", "program": "our DFT code", "energy_above_hull_meV_per_atom": 37, "magnetic_order": "none"}, "notes_on_the_results": {"notes": ["Aligned by the mean electrostatic potential, HSE06's valence-band top lies 0.59 eV below r²SCAN's, and its conduction-band bottom 0.11 eV above r²SCAN's, whose gap is 1.00 eV with the supercell's settings. Unless it is said below, a deep level stays put while those edges move, so its depth changes by that edge's shift.", "The level (−2/−4) takes more than one electron at once, but there the charge −3 lies 0.05 eV higher, so near that a negative U isn't shown. At a charge of 0, −1 and −2 the hole has a wide orbital made of the band's own states, so that hole's energy is counted from the valence-band top, and moves with it from r²SCAN to HSE06. It isn't clear whether one of its orbitals shifts with a band edge from r²SCAN to HSE06, which leaves its acceptor level (between 0.09 and 0.53 eV above the valence-band top) and its level (−1/−2) unsettled.", "At a charge of −4, its 4 nearest Se (at first 2.32 Å away) move by under 0.05 Å on average. At a charge of −2, with two unpaired electrons, its 4 nearest Se (at first 2.32 Å away) move about 0.05 Å inwards. At a charge of −1, with three unpaired electrons, its 4 nearest Se (at first 2.32 Å away) move about 0.05 Å inwards. At a charge of 0, its 4 nearest Se (at first 2.32 Å away) move about 0.1 Å inwards. At a charge of +1, with one unpaired electron and 60% of the atoms' spin on four Se, one Se atom nearby moves 2.5 Å, into the empty site, and then has 3 Se at 2.43 to 2.59 Å.", "These energies put the crystal 37 meV per atom above its competing phases of other formulas, so it is taken as level with them, which narrows the chemical potentials' range or fixes them.", "At a charge of −2 the defect can capture a hole from the valence-band top, which frees 0.97 eV. Its luminescence isn't settled, since its level (−1/−2) turns on whether one of its orbitals moves with a band edge, which is in doubt, so these numbers are only for information. The atoms then move, by 1.5 amu^½ Å in mass-weighted distance, and give 0.07 eV to phonons, so the emission peaks at 0.90 eV. Of that relaxation, 0.04 eV is the correction for the cell's size, mostly for the ions' polarisation beyond it. The motion and its forces are only those within the cell. They relax too little within the cell for the phonons' energy to be told from noise, but by a classical estimate the band is 0.14 eV wide at half its height at 300 K. As it came, that energy is 16 meV, for a Huang–Rhys factor of 4.5, which is only for information. The two states' parabolas cross 2.7 eV up, which is the classical barrier to capture without light. Any error in HSE06's gap passes into these energies.", "At a charge of −2 or above, the vacancy's holes can bond the anions around it in many ways. So further starting structures brought those anions together, or moved one towards the empty site. The most promising new structures, if any, were also relaxed in r²SCAN, and count where it finds them clearly lower. A still lower one isn't ruled out. The spin isn't settled, since with four unpaired electrons the charge of 0 lies only about 0.10 eV higher than with none. That near the valence-band top, and at so high a charge, (+2/+1) may not lie in the gap at all, given the error of the correction for the cell's size.", "With the Fermi level at the conduction-band bottom, Be on Si's site and a distant vacancy of Be together cost 3.4 eV less, so there this vacancy may turn into such a pair.", "These numbers aren't settled, and are only for information. With the Fermi level at the valence-band top, the formation energy came out at 3.41 eV at a charge of −1 and 5.80 eV at −3. Counted from the valence-band top, the runs put the level (0/−1) at 0.09 eV and the level (−1/−2) at 0.97 eV. In mid-gap the formation energy came out at 2.56 eV.", "The size correction reaches 4.1 eV, so the energy at a charge of −4 is less sure. The level (+2/+1) lies inside r²SCAN's own valence band, and would leave the gap if it moved with that edge to HSE06's. The charge +1 is stable by only 0.01 eV, which is within this method's error, so it may not be stable at all. Its structure at a charge of +2 isn't described here, and may differ by bonds that are broken or made. Each charge's spin was chosen at a k-point that splits degenerate levels, and in PBEsol unless another came close there, so a higher one may be the true one. At a charge of +1 it has in effect become Se on Si's site beside a vacancy of Se. No barrier to that change was calculated, so a plain vacancy may persist, with other levels. Only the nearest neighbours are listed, so longer bonds may be left out."], "on_the_method": {"known_error": "This sort of defect wasn't checked systematically, but donors' levels deeper than 0.1 eV were 0.4 eV from measured ones on average, and anion vacancies' 0.6 eV; formation energies were 0.5 eV off for Schottky and Frenkel pairs, nearly all in halides, and a like calculation of neutral oxygen vacancies was 0.8 eV off."}}, "run_times": {"this_property": ["Our DFT code, r²SCAN single point (8 atoms, 75 k-points): 9 s on 4 vCPUs (AMD EPYC).", "Our DFT code, HSE06 single point with band energies (8 atoms, 5×5×5 k-mesh, bands at 5 k-points): 1.8 min on 16 vCPUs (AMD EPYC).", "Our DFT code, r²SCAN single point with band energies (8 atoms, 147 k-points, bands at 4 k-points): 9 s on 4 vCPUs (AMD EPYC).", "Our DFT code, r²SCAN DFPT Γ-point phonons, permittivity and Born charges with their ground state (8 atoms, 147 k-points, 9×9×9 k-mesh for the density and further k-points of its own for the field's response): 55 s on 16 vCPUs (AMD EPYC).", "pydefect, finite-size charge corrections, 33 runs: 1 to 3 s each on 4 vCPUs (AMD EPYC), summing to 80 s.", "Its runs, timed or not, include those on the perfect crystal, and any on an element, but not those behind its hull of competing phases."]}}